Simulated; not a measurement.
{"formula": "Tl2ZnBr3Cl", "space_group": "P2_1/m", "property": "electric field gradients and quadrupole couplings", "method": {"name": "r²SCAN+rVV10", "program": "dft", "known_error": "In our tests on 74 crystals, 83 quadrupole couplings of various elements lay typically 10% from the measured ones, and within 25% four times in five, though small ones can be far off."}, "notes": ["The gradients are for atoms at rest. Vzz is the tensor's principal value of largest size. A coupling is the size of eQVzz/h, for the isotope's tabulated quadrupole moment Q (Stone, IAEA, INDC(NDS)-0833, 2021). A site's number counts its element's sites in the structure's order.", "Spin–orbit coupling is left out, which can move the gradients at and beside Tl. In our tests it moved some heavy elements' by next to nothing, and Bi's in Bi₂Se₃ by over half.", "We haven't compared a gradient at Tl1 and Tl2 with measurement, so the known error doesn't cover it.", "The remaining notes are on the crystal's structure and ground state.", "Without spin–orbit coupling, the gap in r²SCAN+rVV10 of a halide of Tl or Pb is typically about 10% too narrow.", "With spin–orbit coupling a gap in r²SCAN+rVV10 is usually too narrow, so it needn't be nearer the real one than the gap without."], "caution": "Some of these results are doubtful; see the notes after them.", "structure": {"cell": {"a": 6.816, "b": 7.292, "c": 9.29, "beta": 110.4}, "sites": [["Tl", "2e", 0.1965, 0.25, 0.034], ["Tl", "2e", 0.3024, 0.25, 0.5951], ["Zn", "2e", 0.7997, 0.25, 0.2126], ["Br", "2e", 0.5742, 0.25, 0.3595], ["Br", "4f", -0.0337, 0.4924, 0.7151], ["Cl", "2e", 0.6251, 0.25, 0.9559]], "relaxed_in": "r²SCAN+rVV10", "starting_structure": "a calculated one, made by putting other elements into a structure from the Materials Project or the Crystallography Open Database and relaxing it with the learned potential PET-OMat"}, "values": {"sites": {"Tl1": {"Vzz_1e21_V_per_m2": -10.3, "asymmetry": 0.43}, "Tl2": {"Vzz_1e21_V_per_m2": -3.29, "asymmetry": 0.26}, "Zn": {"Vzz_1e21_V_per_m2": 0.92, "asymmetry": 0.9, "isotope": "67Zn", "quadrupole_coupling_size_MHz": 2.72, "highest_NQR_line_MHz": 0.731}, "Br1": {"Vzz_1e21_V_per_m2": 22.2, "asymmetry": 0.09, "isotope": "79Br", "quadrupole_coupling_size_MHz": 166, "highest_NQR_line_MHz": 83.1}, "Br2": {"Vzz_1e21_V_per_m2": 14.6, "asymmetry": 0.11, "isotope": "79Br", "quadrupole_coupling_size_MHz": 109, "highest_NQR_line_MHz": 54.7}, "Cl": {"Vzz_1e21_V_per_m2": 10.2, "asymmetry": 0.21, "Vzz_axis": "towards a neighbouring Zn", "isotope": "35Cl", "quadrupole_coupling_size_MHz": 20.1, "highest_NQR_line_MHz": 10.1}}}, "ground_state": {"method": "r²SCAN+rVV10", "program": "dft", "energy_above_hull_meV_per_atom": 9, "magnetic_order": "none"}, "notes_on_the_results": {"notes": ["By Löwdin's projections, Cl's p orbital along the axis of Vzz holds 1.78 electrons, and the two across it 1.90 each on average. These counts move charge from anions to cations, so they compare only between sites with like neighbours, and to about 0.03 electron. In our tests an imbalance of under 0.2 electron followed the gradient poorly.", "Where the asymmetry is near 1, Vzz's sign and axis say little."]}, "run_times": {"this_property": ["r²SCAN+rVV10 single point with electric field gradients (14 atoms, 96 k-points): 19 s on 16 vCPUs (Intel Xeon).", "r²SCAN+rVV10 single point (14 atoms, 96 k-points): 25 s on 16 vCPUs (Intel Xeon).", "Together these used 12 vCPU-minutes."]}}